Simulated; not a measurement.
{"formula": "Pd2Pt2Cu", "space_group": "Immm", "property": "Bader charges", "method": {"name": "r²SCAN, with Bader's analysis of the density", "program": "our DFT code", "known_error": "In our tests on over 100 crystals, our DFT code's and VASP's mean charges of an element differed by 0.01 e in the median, and by about 0.3 e at most, in perchlorates, where our DFT code's match a calculation with all the electrons."}, "notes": ["A Bader charge is not an oxidation state: in a salt it's usually smaller, and in an alloy it also counts how the atoms share the space.", "Our own script averages the atoms' charges, and gives any maximum of the density on a bond between two like atoms of a non-metal or metalloid to those atoms.", "Electrons between the atoms, as in an electride, count as an atom's unless the density has a maximum there.", "The values leave out spin–orbit coupling."], "caution": "The crystal's structure or ground state is in some doubt; see the notes after the results.", "values": {"mean_charges_e": {"Pd": 0.06, "Pt": -0.26, "Cu": 0.41}, "mean_basin_volumes_Å3": {"Pd": 14.2, "Pt": 16.7, "Cu": 10.4}}, "structure": {"cell": {"a": 2.745, "b": 3.851, "c": 13.678}, "sites": [["Pd", "4i", 0, 0, 0.1986], ["Pt", "4i", 0, 0, 0.4039], ["Cu", "2a", 0, 0, 0]], "relaxed_in": "r²SCAN", "starting_structure": "a calculated one from the Alexandria database"}, "ground_state": {"method": "r²SCAN", "program": "our DFT code", "energy_above_hull_meV_per_atom": 28, "magnetic_order": "ferromagnetic", "kind_of_order_is_decided_in_this_method": false}, "notes_on_the_results": {"notes": ["The remaining notes are on the crystal's structure and ground state.", "The magnetic order is undecided, since the lowest states are too close to rank with confidence. DFT often gives a metal weak moments that the real one lacks, so this one's may not be real.", "The moments vanish in a run with spin–orbit coupling, so the magnetic order that is given may exist only without it."]}, "run_times": {"this_property": ["Our DFT code, r²SCAN single point with Bader charges (5 atoms, 1,280 k-points, spin-polarised): 1.8 min on 4 vCPUs (AMD EPYC)."]}}